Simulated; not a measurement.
{"formula": "Au3NbSe4", "space_group": "P-43m", "property": "effective masses", "method": {"name": "r²SCAN+rVV10 without spin–orbit coupling or phonons, as the bare bands' conductivity masses, averaged over each edge's carriers at 300 K", "program": "The DFT code and BoltzTraP2 26.3.1"}, "notes": ["The distance to the next band is the least at one k-point, among the states within 0.1 eV of the edge.", "Spin–orbit coupling splits a degenerate valence top, and in our tests on nine cubic crystals made the holes' density-of-states mass 1.8 times lighter."], "caution": "Some of these results are doubtful; see the notes after them.", "values": {"electron_mass_mₑ": 0.24, "electron_density_of_states_mass_mₑ": 0.23, "effective_density_of_conduction_states_at_300_K_per_cm3": 2.7e+18, "conduction_bottom_at": "Γ", "distance_to_the_next_conduction_band_eV": 1.13, "hole_mass_mₑ": 0.58, "hole_density_of_states_mass_mₑ": 1.2, "effective_density_of_valence_states_at_300_K_per_cm3": 3.5e+19, "valence_top_at": "R", "distance_to_the_next_valence_band_eV": 0.0}, "structure": {"cell": {"a": 6}, "sites": [["Au", "3c", 0, 0.5, 0.5], ["Nb", "1b", 0.5, 0.5, 0.5], ["Se", "4e", 0.2578, 0.2578, 0.2578]], "relaxed_in": "r²SCAN+rVV10", "starting_structure": "a calculated one, made by putting other elements into a structure from the Materials Project or the Crystallography Open Database and relaxing it with the learned potential PET-OMat"}, "ground_state": {"method": "r²SCAN+rVV10", "program": "dft", "energy_above_hull_meV_per_atom": 106, "magnetic_order": "none"}, "notes_on_the_results": {"notes": ["Three bands meet at the valence top, to within 5 meV.", "The gap of these bands, 0.69 eV, is well under HSE06's with spin–orbit coupling, 1.32, so a light band's mass is probably too light.", "The remaining notes are on the crystal's structure and ground state.", "At its size, the gap in r²SCAN+rVV10 is typically 20 to 40% too narrow, by our tests, and can be under half the real one."], "on_the_method": {"known_error": "These bands' gap is far from HSE06's, which our tests don't cover, and a light band's mass can then be off by a factor of two or more."}}, "run_times": {"this_property": ["r²SCAN+rVV10 single point with band energies, 2 runs (8 atoms, 5×5×5 k-mesh): 12 s (bands at 19 k-points) and 20 s (bands at 54 k-points) on 4 vCPUs (AMD EPYC).", "r²SCAN+rVV10 single point with band energies, 4 runs (8 atoms, 5×5×5 k-mesh): from 10 s (bands at 86 k-points) to 20 s (bands at 320 k-points) on 16 vCPUs (AMD EPYC), summing to 57 s.", "BoltzTraP2, band interpolation and Boltzmann transport (8 atoms, 4 bands, 209 irreducible k-points): 8 s on 4 vCPUs (AMD EPYC).", "Together these used 18 vCPU-minutes."]}}